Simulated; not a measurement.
{"formula": "Li3U2PuS6", "space_group": "C2/m", "property": "electric field gradients and quadrupole couplings", "method": {"name": "r²SCAN", "program": "dft", "known_error": "In our tests on 74 crystals, none a known magnet or with a U, 83 quadrupole couplings lay typically 10% from the measured ones, but small ones can be far off, and in four salts with nearly degenerate d orbitals Fe's Mössbauer splittings were mostly 1.6 to 3 times too large."}, "notes": ["The gradients are for atoms at rest. Vzz is the tensor's principal value of largest size. A coupling is the size of eQVzz/h, for the isotope's tabulated quadrupole moment Q (Stone, IAEA, INDC(NDS)-0833, 2021). A site's number counts its element's sites in the structure's order.", "Spin–orbit coupling is left out, which can move the gradients at and beside U and Pu. In our tests it moved some heavy elements' by next to nothing, and Bi's in Bi₂Se₃ by over half.", "The gradients are those of the magnetic state, whose order, uneven filling of the orbitals or slight distortion can give a site a gradient or an asymmetry that the structure's symmetry forbids. Where it makes a site's atoms differ, the largest is given. An NQR line leaves out the hyperfine field of that order, which would split it.", "The remaining notes are on the crystal's structure and ground state.", "A partly filled 5f shell has several states in r²SCAN, and a calculation can end in one that is up to 0.1 eV per atom above the lowest, with another gap and another ranking of the magnetic orders.", "The ground state's moments on uranium and plutonium are the spins alone, without the orbital moments that spin–orbit coupling brings. The real moments on uranium and plutonium, and their order, may be quite different, or they may vanish.", "r²SCAN puts the filled 5f levels of uranium and plutonium too high and the empty ones too low, which can close a gap, and then makes its magnetic order unreliable.", "r²SCAN can give a metal moments that are too large, or that the real one lacks, and can choose the wrong order."], "caution": "Some of these results are doubtful; see the notes after them.", "values": {"sites": {"Li1": {"Vzz_1e21_V_per_m2": 0.02}, "Li2": {"Vzz_1e21_V_per_m2": 0.02}, "U": {"Vzz_1e21_V_per_m2": null}, "Pu": {"Vzz_1e21_V_per_m2": null}, "S1": {"Vzz_1e21_V_per_m2": 0.45, "asymmetry": 0.99, "isotope": "33S", "quadrupole_coupling_size_MHz": 0.756, "highest_NQR_line_MHz": 0.436}, "S2": {"Vzz_1e21_V_per_m2": -0.51, "asymmetry": 0.71, "isotope": "33S", "quadrupole_coupling_size_MHz": 0.861, "highest_NQR_line_MHz": 0.466}}}, "structure": {"cell": {"a": 6.876, "b": 11.926, "c": 6.657, "beta": 110.02}, "sites": [["Li", "2a", 0, 0, 0], ["Li", "4g", 0, 0.3331, 0], ["U", "4h", 0, 0.1665, 0.5], ["Pu", "2d", 0, 0.5, 0.5], ["S", "4i", 0.2494, 0, 0.7576], ["S", "8j", 0.2465, 0.168, 0.2442]], "relaxed_in": "r²SCAN", "starting_structure": "a calculated one from the Alexandria database"}, "ground_state": {"method": "r²SCAN", "program": "dft", "energy_above_hull_meV_per_atom": 37, "magnetic_order": "ferromagnetic", "kind_of_order_is_decided_in_this_method": false}, "notes_on_the_results": {"notes": ["In 10²¹ V/m², Vzz comes out as +6.61 (asymmetry 0.13) at U and +7.06 (asymmetry 0.71) at Pu. That isn't given as a value, since the f shell may be partly filled, and this calculation can't be relied on for which of its orbitals are filled.", "At S1 and S2, a coarser mesh of k-points may change the gradient by up to a quarter, or by 0.04 × 10²¹ V/m² where it is small.", "At Li1 the asymmetry comes out as 0.85, with Vzz at 66° to its shortest bond (to S), and 7Li's coupling and highest NQR line as 0.022 and 0.012 MHz. Only Vzz is given as a value, and it shows only that the gradient is near zero, since in a metal so small a one may be mostly the k-mesh's noise.", "At Li2 the asymmetry comes out as 0.32, with Vzz at 58° to its shortest bond (to S), and 7Li's coupling and highest NQR line as 0.022 and 0.011 MHz. Only Vzz is given as a value, and it shows only that the gradient is near zero, since in a metal so small a one may be mostly the k-mesh's noise.", "Where the asymmetry is near 1, Vzz's sign and axis say little.", "The remaining notes are on the crystal's structure and ground state.", "The magnetic order is undecided, since the lowest states are too close to rank with confidence."]}, "run_times": {"this_property": ["r²SCAN single point with electric field gradients, 2 runs (12 atoms, spin-polarised): 3.2 min (392 k-points) and 13 min (768 k-points) on 16 vCPUs (Intel Xeon)."]}}